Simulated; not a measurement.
{"property": "binding energies and charge levels of a defect pair", "host": "silicon", "formula": "Si", "space_group": "Fd-3m", "defect": "P on a site of Si next to Zn on a site of Si", "symbol": "P_Si–Zn_Si", "method": "The defects' values and the gaps are calculated by DFT, and not measured. The main ones are the hybrid HSE06's, with r²SCAN's beside them where those were obtained. The program is the DFT code, a plane-wave PAW code, at 420 eV, with one mean-value k-point in each supercell. In every functional the cell is held at r²SCAN's lattice, and the host's sites and the distances between them are r²SCAN's. At each charge r²SCAN relaxed many starts in the small cell (sites, bonds made or broken, spins and random moves), and the best of those in the main cell. HSE06 then relaxed the best few at the charges that might be stable, with further starts where a carrier might settle on one atom. In the main cell the lowest states' energies add r²SCAN's change from that k-point to a 2×2×2 mesh. Charged cells have Kumagai and Oba's correction (Phys. Rev. B 89, 195205), by our own code, with the static permittivity. Band edges are the perfect crystal's in the same functional, a hybrid's from a coarse mesh plus r²SCAN's change to a fine one, and they aren't shifted to the measured gap. As a check of the size, r²SCAN's lowest structures were relaxed again in the large cell. There is no spin–orbit coupling, dispersion term or vibrational energy. Each run's spin is collinear and fixed. Open shells with no net spin were tried only on dangling bonds in a covalent crystal, or where some moments had turned over by themselves. Holes on separate anions were mostly tried only with parallel spins, so their net spin is undecided.", "known_error": "Against 60 measured levels of pairs, most of them in Si and none a deep one in an oxide, this method's HSE06 missed by 0.09 eV on average and by at most 0.42, so close levels or spins may be in the wrong order, and 14 of the 60 came out metastable or at or beyond a band's edge. Against 18 measured binding energies HSE06 missed by 0.21 eV on average and by at most 0.74, nearly always binding too strongly. Other functionals' values weren't checked against measurements. Levels in wide-gap oxides and nitrides are probably less sure, since they move with the share of exact exchange. The large cell moved about 95% of r²SCAN's levels and bindings by 0.09 eV or less, though it tends to move a layered host's further. Searching 61 defects again, with three times the random moves, found a lower state in HSE06 for 5 of them, by 0.2 to 0.5 eV, and at 7 of 183 stable charges.", "definitions": "The two parts are nearest neighbours of their kinds of site, and an interstitial lies beside its partner or on an atom beside it. A binding energy is the separate parts' energy less the pair's, so it's positive where they attract. At a fixed charge the parts share it in the cheapest way that their counted states allow, which may leave a hole (h⁺) or an electron (e⁻) to the crystal. At a given Fermi level each has its own stable charge, and electrons come and go at that level. A neutral defect is the lowest of its neutral state and its charged ones with their carriers given to the crystal, at the band's edge or self-trapped. Each charge has the lowest sites, shape and spin that were found for it, so a level may join states on unlike sites. Levels are thermodynamic. Stable charges, structures and unlabelled values are HSE06's. A level at or just beyond an edge is of a localised state, and may lie inside the real gap, above all where HSE06's is too narrow. Another functional's values are for the same charges, from its own valence band, and may lie outside its own gap. They're left out where no such state was obtained in it, or its lowest isn't counted. A state isn't counted if a carrier has over 30% of its weight spread on the far half of the atoms, so shallow, hydrogen-like levels are missing, and such a donor or acceptor shows as charged across the gap. Nor is one in which the host breaks down at an extreme charge, by joining its anions with more holes than the parts bring or by further atoms leaving their sites, though most that have a milder charge's shape do count, as do most pairs with v_O at +2. Such states weren't searched in full. A state's energy is its cell's less the perfect cell's, with its electrons exchanged at the valence band's top and no reservoir for its atoms. Its nearest atoms are in Å from its middle. An atom's moment is the spin in its share of the cell, which can be a neighbour's dangling bond's. A small v is a vacancy.", "notes_with_values_in_HSE06_unless_they_name_another_method": ["Some of these results are doubtful; see the notes after them."], "band_gap_eV": {"HSE06": 1.14, "r2SCAN": 0.77}, "binding_energies": {"at_fixed_charge": [{"reaction": "P_Si(+1) + Zn_Si(-1) → P_Si–Zn_Si(0)", "binding_eV": {"HSE06": 1.06, "r2SCAN": 1.04, "r2SCAN_in_the_large_cell": 1.03}}, {"reaction": "P_Si(+1) + Zn_Si(-2) → P_Si–Zn_Si(-1)", "binding_eV": {"HSE06": 1.37, "r2SCAN": 1.31, "r2SCAN_in_the_large_cell": 1.31}}], "by_fermi_level_in_HSE06": [{"fermi_level": "the valence band's top", "reaction": "P_Si(+1) + Zn_Si(0) + e⁻ → P_Si–Zn_Si(0)", "binding_eV": {"HSE06": 0.75}}, {"fermi_level": "mid-gap", "reaction": "P_Si(+1) + Zn_Si(-1) + e⁻ → P_Si–Zn_Si(-1)", "binding_eV": {"HSE06": 1.31}}, {"fermi_level": "the conduction band's bottom", "reaction": "P_Si(+1) + Zn_Si(-2) → P_Si–Zn_Si(-1)", "binding_eV": {"HSE06": 1.37}}], "between_neutral_defects_in_HSE06": {"binding_eV": {"HSE06": 1.89}, "with_their_carriers_in_the_crystal": ["P_Si(+1)"]}, "further_apart_in_r2SCAN": {"charge": -1, "about": "Some pairings beyond nearest neighbours, on the nearest pair's kinds of site, each relaxed once at its spin, with no search. A negative energy means that it's bound more strongly.", "pairings": [{"sites_apart_Å": 3.85, "energy_above_the_nearest_pair_eV": {"r2SCAN": 0.65}}, {"sites_apart_Å": 4.52, "energy_above_the_nearest_pair_eV": {"r2SCAN": 0.8}}, {"sites_apart_Å": 5.45, "energy_above_the_nearest_pair_eV": {"r2SCAN": 0.86}}]}}, "stable_charges_in_HSE06": [0, -1], "charge_transition_levels": [{"transition": "(0/-1)", "above_valence_band_eV": {"HSE06": 0.32, "r2SCAN": 0.17, "r2SCAN_in_the_large_cell": 0.19}, "below_conduction_band_in_HSE06_eV": 0.82}], "levels_at_or_just_beyond_an_edge_in_HSE06": [{"transition": "(+1/0)", "above_valence_band_eV": {"HSE06": 0.01, "r2SCAN": -0.1, "r2SCAN_in_the_large_cell": -0.04}, "below_conduction_band_in_HSE06_eV": 1.14}], "parts_alone": {"P_Si": {"stable_charges_in_HSE06": [1], "charge_transition_levels": []}, "Zn_Si": {"stable_charges_in_HSE06": [0, -1, -2], "charge_transition_levels": [{"transition": "(0/-1)", "above_valence_band_eV": {"HSE06": 0.32, "r2SCAN": 0.18, "r2SCAN_in_the_large_cell": 0.2}, "below_conduction_band_in_HSE06_eV": 0.83}, {"transition": "(-1/-2)", "above_valence_band_eV": {"HSE06": 0.63, "r2SCAN": 0.45, "r2SCAN_in_the_large_cell": 0.46}, "below_conduction_band_in_HSE06_eV": 0.52}], "levels_at_or_just_beyond_an_edge_in_HSE06": [{"transition": "(+1/0)", "above_valence_band_eV": {"HSE06": 0.01, "r2SCAN": -0.06, "r2SCAN_in_the_large_cell": -0.04}, "below_conduction_band_in_HSE06_eV": 1.14}]}}, "states": [{"method": "HSE06, with r²SCAN's change to the finer mesh in its energy", "charge": 1, "stable_for_fermi_levels_eV": null, "net_spin_μB": 2, "structure": "One Zn lies on a 4-fold site of Si, with 1 P at 2.36 Å and 3 Si at 2.46 Å. One P lies on a 4-fold site of Si, with 3 Si at 2.31 Å and 1 Zn at 2.36 Å. Those two atoms are 2.36 Å apart. Its largest moments, in μB, are 0.26 on Zn, 0.23 on Si, 0.23 on Si and 0.23 on Si.", "energy_eV": {"HSE06": -2801.455}, "of_which_Kumagai_Oba_correction_eV": 0.085}, {"method": "HSE06, with r²SCAN's change to the finer mesh in its energy", "charge": 0, "stable_for_fermi_levels_eV": [0.01, 0.32], "net_spin_μB": 1, "structure": "One P lies on a 4-fold site of Si, with 3 Si at 2.30 to 2.31 Å and 1 Zn at 2.38 Å. One Zn lies on a 4-fold site of Si, with 3 Si at 2.35 to 2.44 Å and 1 P at 2.38 Å. Those two atoms are 2.38 Å apart. Its largest moments, in μB, are 0.20 on Si, 0.17 on Si and 0.14 on Zn.", "energy_eV": {"HSE06": -2801.447}, "of_which_Kumagai_Oba_correction_eV": 0, "nearest_atoms": ["P -0.66 0.70 -0.70", "Zn 0.66 -0.70 0.70", "Si 0.70 2.01 -2.01", "Si -1.99 -0.66 -2.01", "Si -1.99 2.01 0.66", "Si -0.64 -2.09 2.08", "Si 2.18 0.64 2.05", "Si 2.18 -2.06 -0.65"]}, {"method": "HSE06, with r²SCAN's change to the finer mesh in its energy", "charge": -1, "stable_for_fermi_levels_eV": [0.32, 1.14], "net_spin_μB": 0, "structure": "One P lies on a 4-fold site of Si, with 3 Si at 2.30 Å and 1 Zn at 2.39 Å. One Zn lies on a 4-fold site of Si, with 3 Si at 2.36 Å and 1 P at 2.39 Å. Those two atoms are 2.39 Å apart.", "energy_eV": {"HSE06": -2801.127}, "of_which_Kumagai_Oba_correction_eV": 0.098, "nearest_atoms": ["P -0.69 0.69 0.69", "Zn 0.69 -0.69 -0.69", "Si -2.01 2.01 -0.66", "Si 0.66 2.01 2.01", "Si -2.01 -0.66 2.01", "Si 2.06 -2.06 0.66", "Si -0.66 -2.06 -2.06", "Si 2.06 0.66 -2.06"]}], "search": {"charges_tried": [-3, -2, -1, 0, 1, 2, 3], "r2SCAN_relaxations_in_the_small_cell": 261, "r2SCAN_relaxations_in_the_main_cell": 9, "HSE06_relaxations": 4}, "host_crystal": {"lattice": "relaxed in r²SCAN", "primitive_cell_Å": ["0.0000 2.7221 -2.7221", "-2.7221 -2.7221 0.0000", "0.0000 2.7221 2.7221"], "atoms_Å": ["Si -2.0415 0.6805 -2.0416", "Si -0.6805 2.0416 2.0416"], "static_permittivity_in_r2SCAN_xx_yy_zz": [11.7, 11.7, 11.7], "supercells": {"small": {"atoms": 64, "nearest_image_Å": 10.9}, "main": {"atoms": 216, "nearest_image_Å": 16.3, "matrix": [[-3, -6, -3], [-3, 0, 3], [-3, 0, -3]], "k_point": [0.23, -0.23, -0.25]}, "large": {"atoms": 512, "nearest_image_Å": 21.8}}}, "notes_on_the_results": {"notes_with_values_in_HSE06_unless_they_name_another_method": ["P_Si–Zn_Si(+1) has another spin within 0.1 eV, so its spin is undecided.", "Zn_Si(+1) has another spin within 0.1 eV, so its spin is undecided."]}, "run_times": ["search of many r²SCAN relaxations, four at a time, in the small cell, 11 runs (64 atoms): 288 to 942 s each on 16 vCPUs (AMD EPYC, Intel Xeon).", "r²SCAN relaxation, in the main cell, 13 runs: 70 to 249 s each on 8 vCPUs (AMD EPYC).", "HSE06 band edges, in the primitive cell (2 atoms): 7 s on 32 vCPUs (AMD EPYC).", "r²SCAN band edges, in the primitive cell, 2 runs (2 atoms): 6 to 14 s each on 32 vCPUs (AMD EPYC).", "HSE06 relaxation, in the main cell, 5 runs: 7 to 17 s each on one H100.", "r²SCAN single point, in the main cell on 2×2×2 k-points, 12 runs: 87 to 306 s each on 16 vCPUs (AMD EPYC, Intel Xeon).", "r²SCAN single point, in the main cell, 4 runs: 63 to 223 s each on 8 vCPUs (AMD EPYC, Intel Xeon).", "r²SCAN relaxation, in the large cell: 113 s on 32 vCPUs (AMD EPYC).", "r²SCAN relaxation, in the large cell, 3 runs: 9 to 16 s each on one H100."]}